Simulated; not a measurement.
{"formula": "Zn2TeSe", "space_group": "Cm", "property": "point defect", "of": {"defect": "N on Se's site", "site": ["Se", "2a", 0.1819, 0, 0.0543]}, "method": {"name": "HSE06 supercell at one k-point, with the atoms held where r²SCAN+rVV10 left them after a search in PBEsol, and corrected for its size", "program": "VASP 6.6.1, with our DFT code for the band gap and the permittivities, and pydefect 0.10.1 for the correction", "known_error": "Only two deep acceptors' levels were checked, which were 0.06 and 0.13 eV deeper than measured."}, "notes": ["Charges from +1 to −1 were calculated, in a supercell of 48 atoms whose images lie 11.0 Å apart. There, at one mean-value k-point, away from Γ, VASP relaxed eleven defect structures with PBEsol, and then, with r²SCAN+rVV10, the best at each charge that the defect held. A relaxation stops, often at its first step in the second functional, once it is predicted to gain under 4 meV more in the first or 8 meV in the second, and that gain is counted. One that runs out of steps may have up to 50 meV left. The size correction (after Kumagai and Oba) uses a static permittivity of 9.9 to 10.1 by axis. Of two sites it is on the one that is lowest at a charge of −1, by 0.00 eV in PBEsol. Its other charges were started only there, and on another site its levels may differ.", "Only the nearest neighbours are listed, so longer bonds may be left out.", "A shallow level's depth isn't the hybrid's own, since the model takes its mass and permittivity from the study in r²SCAN.", "The remaining notes are on the crystal's structure and ground state.", "The gap in r²SCAN+rVV10 is typically 20 to 30% too narrow, by our tests.", "With spin–orbit coupling a gap in r²SCAN+rVV10 is usually too narrow, so it needn't be nearer the real one than the gap without."], "caution": "Some of these results are doubtful; see the notes after them.", "values": {"host_band_gap_eV": 2.1, "stable_charges": [0, -1], "transition_levels": [{"charges": "0/-1", "above_valence_band_eV": 0.05, "below_conduction_band_eV": 2.05, "kind": "shallow acceptor"}]}, "structure": {"cell": {"a": 13.736, "b": 4.154, "c": 7.17, "beta": 100.22}, "sites": [["Zn", "2a", 0, 0, 0], ["Zn", "2a", 0.2363, 0, 0.7482], ["Zn", "2a", 0.4827, 0, 0.4668], ["Zn", "2a", 0.7463, 0, 0.2215], ["Te", "2a", 0.4301, 0, 0.8009], ["Te", "2a", 0.6761, 0, 0.54], ["Se", "2a", 0.1819, 0, 0.0543], ["Se", "2a", 0.9276, 0, 0.2906]], "relaxed_in": "r²SCAN+rVV10", "starting_structure": "a calculated one from the Alexandria database"}, "ground_state": {"method": "r²SCAN+rVV10", "program": "our DFT code", "energy_above_hull_meV_per_atom": 18, "magnetic_order": "none"}, "notes_on_the_results": {"notes": ["VASP then ran HSE06 on two of the defect's structures and on the perfect cell, with the atoms held. Those are the states that were stable in r²SCAN or might become so, and the hybrid hasn't tested any other charge. The valence-band top is the perfect cell's highest level, moved by r²SCAN's step from its k-point to the true top, and the gap of 2.1 eV is HSE06's by our DFT code. These values leave out spin–orbit coupling, which narrows the ground state's gap by 0.17 eV.", "As the Fermi level rises through the gap, the defect's charge goes from 0 to −1. (0/−1) is shallow: no deeper state of its hole was found, and a hydrogen-like model with a calculated band mass of 0.36 free-electron masses binds it by roughly 0.049 eV. No positive state was found to be stable in the gap.", "Counting from the valence-band top, the study from r²SCAN+rVV10's energies, in the same gap, has (0/−1) shallow, about 0.049 eV from the valence-band top by a hydrogen-like model.", "At a charge of −1, it has 4 Zn at 1.97 Å, where Se had 4 Zn at 2.44 to 2.48 Å.", "In HSE06 some of the charge is in a band at a charge of 0, so that state is left out.", "These further numbers aren't settled. A state at a charge of 0 isn't counted, since some of the charge is in a band. If it is counted, then by HSE06's own states, at 0 and −1, (0/−1) lies 0.07 eV above the valence-band top. The energy of so spread a hole depends on the cell. At its one k-point, the perfect crystal's highest filled level lies 0.22 eV below the valence-band top, and the hole gains up to 0.11 eV by exchange with itself.", "Another form of this crystal is 4 meV per atom lower, so this one may be unstable to a distortion that this supercell can't hold."]}, "run_times": {"this_property": ["Our DFT code, r²SCAN single point, 2 runs (8 atoms): 9 s (60 k-points) and 20 s (192 k-points) on 4 vCPUs (AMD EPYC).", "Our DFT code, r²SCAN single point with band energies, 4 runs (8 atoms): from 11 s (60 k-points, bands at 15 k-points) to 27 s (60 k-points, bands at 108 k-points) on 4 vCPUs (AMD EPYC), summing to 63 s.", "Our DFT code, HSE06 single point with band energies (8 atoms, 64 k-points, bands at 1 k-point): 72 s on 16 vCPUs (AMD EPYC).", "Our DFT code, r²SCAN DFPT Γ-point phonons, permittivity and Born charges with their ground state (8 atoms, 80 k-points, 480-point k-mesh for the density and further k-points of its own for the field's response): 2.2 min on 16 vCPUs (AMD EPYC).", "pydefect, finite-size charge corrections, 11 runs: 2 to 3 s each on 4 vCPUs, summing to 23 s.", "Its runs, timed or not, include those on the perfect crystal, and the semilocal search for the defect's structures."]}}